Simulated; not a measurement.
{"formula": "BaAlGeF", "space_group": "P4/nmm", "property": "surface energy and work function", "of": {"face": "(0 0 1)", "terminations": ["half a plane of Ba, with 2 F at 1.57 Å beneath it as cut", "half a plane of Ba, with Ge at 1.85 Å beneath it as cut"]}, "method": {"name": "r²SCAN on a slab", "program": "dft", "known_error": "In our r²SCAN tests, work functions were 0.2 eV too low on average and up to 0.7 (37 faces of 16 crystals), and five elements' mean surface energies within 21% of measurement; compounds' are untested."}, "notes": ["Those differ slightly, which adds to the error of any difference between the runs, and can by itself fail a check.", "The surface stress is rough: in our test on one face of a metal, it went from 0.8 to 1.9 N/m with the mesh and the thickness.", "The cut leaves half of one plane on each side, and a face that ends in a whole plane can have very different values.", "The cut breaks 11.2 Ba–F (2.63 Å) and 11.2 Ba–Ge (3.52 Å) bonds per nm², for the two new faces together.", "The slab's two sides differ, so its energy and stress are their means, and any pair of numbers is in the order of the terminations.", "The slab is bare and stoichiometric. A learned potential (PET-OMat) chose its cut and starting positions, from which r²SCAN relaxed it, with its middle held. A reconstruction may have been missed, and no other thickness was tried."], "caution": "Some of these results are doubtful; see the notes after them.", "values": {"mean_surface_energy_J_per_m2": 0.83, "work_function_eV": null, "mean_tensile_surface_stress_averaged_over_directions_N_per_m": 0.1, "outer_atoms_move_out_from_slab_middle_A": [{"Ba": -0.24}, {"Ba": -0.55}]}, "structure": {"origin_choice": 2, "cell": {"a": 4.227, "c": 9.894}, "sites": [["Ba", "2c", 0.25, 0.25, 0.3418], ["Al", "2a", 0.75, 0.25, 0], ["Ge", "2c", 0.25, 0.25, 0.8452], ["F", "2b", 0.75, 0.25, 0.5]], "relaxed_in": "r²SCAN", "starting_structure": "a calculated one from the Materials Project", "slab": {"atoms": 32, "thickness_A": 19.8, "surface_cell": {"a": 5.98, "b": 5.98, "gamma": 90.0}}}, "ground_state": {"method": "r²SCAN", "program": "dft", "energy_above_hull_meV_per_atom": 0, "magnetic_order": "none"}, "notes_on_the_results": {"notes": ["The slab holds its electrons so weakly that some spill across the vacuum. So its levels are unreliable, and aren't given as values.", "The remaining notes are on the crystal's structure and ground state.", "The ground state's bands, in r²SCAN, touch or overlap only slightly, and that functional can close a real gap."]}, "run_times": {"this_property": ["The learned potential PET-OMat, first guess at the structure, which DFT may not use (8 atoms): 11 s on 4 vCPUs (AMD EPYC).", "The learned potential PET-OMat, screening and relaxations of candidate slabs, 3 runs (at most 112 atoms): from 22 s (1 face) to 4.0 min (13 faces) on 16 vCPUs, summing to 4.8 min.", "r²SCAN relaxation in a fixed cell, 2 runs (cell with vacuum): 28 s (24 atoms, 36 k-points, 6 steps) and 33 s (32 atoms, 27 k-points, 5 steps) on 16 vCPUs (AMD EPYC).", "r²SCAN single point, 3 runs: from 16 s (16 atoms, 700 k-points) to 44 s (32 atoms, 65 k-points, cell with vacuum) on 16 vCPUs (AMD EPYC), summing to 98 s.", "r²SCAN single point, 2 runs (8 atoms): 46 s (1,248 k-points) and 77 s (1,365 k-points) on 4 vCPUs (AMD EPYC).", "r²SCAN relaxation in a fixed cell (32 atoms, 49 k-points, cell with vacuum, 6 steps): 4.0 min on 16 vCPUs (AMD EPYC).", "r²SCAN single point (32 atoms, 100 k-points, cell with vacuum): 68 s on 16 vCPUs (AMD EPYC).", "Together these used 3.5 vCPU-hours.", "These runs were for 3 cuts of its faces together."]}}